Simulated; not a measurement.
{"formula": "La2YRhO6", "space_group": "P2_1/c", "property": "point defect", "of": {"defect": "O vacancy", "site": ["O", "4e", 0.1536, 0.0382, 0.2612]}, "method": {"name": "DD-RSH-CAM supercell at one k-point, with the atoms held where r²SCAN left them after a search in PBEsol, and corrected for its size", "program": "VASP 6.6.1, with our DFT code for the band gap and the permittivities, and pydefect 0.10.1 for the correction", "known_error": "Seven anion vacancies' levels were 0.2 eV from measured ones on average."}, "notes": ["VASP then ran DD-RSH-CAM on three of the defect's structures and on the perfect cell, with the atoms held. Those are the states that were stable in r²SCAN or might become so, and the hybrid hasn't tested any other charge. The valence-band top is the perfect cell's highest level, moved by r²SCAN's step from its k-point to the true top, and the gap of 4.9 eV is DD-RSH-CAM's by our DFT code. DD-RSH-CAM's share of exact exchange falls from 100% at short range to 19% at long range, which is the inverse of the crystal's electronic permittivity, and is half way between at 0.3 Å. Where a band edge is made of d levels whose shell isn't full, DD-RSH-CAM's gap can be far too wide: by 1 to 3 eV in the monoxides from MnO to NiO (Liu et al., 2020, J. Phys.: Condens. Matter 32, 015502). In our tests it is 0.7 eV too wide in TiO₂, whose shell is empty, and in LiCoO₂, whose cobalt has no moment, it is 6.5 eV where HSE06 gives 4.2.", "The remaining notes are on the crystal's structure and ground state.", "In our tests on compounds of Rh, Ir, Pd, Pt or Au with oxygen or a halogen, the gap in r²SCAN was typically 30 to 50% narrower than HSE06's, which may itself be too wide."], "caution": "Some of these results are doubtful; see the notes after them.", "structure": {"cell": {"a": 5.712, "b": 5.904, "c": 9.88, "beta": 124.25}, "sites": [["La", "4e", 0.2673, 0.0536, 0.7509], ["Y", "2a", 0, 0, 0], ["Rh", "2d", 0.5, 0, 0.5], ["O", "4e", 0.1536, 0.0382, 0.2612], ["O", "4e", 0.2649, 0.6949, 0.0554], ["O", "4e", 0.3678, 0.2098, 0.0563]], "relaxed_in": "r²SCAN", "starting_structure": "a calculated one from the Alexandria database"}, "values": {"host_band_gap_eV": 4.95, "stable_charges": [2, 1, 0], "further_charges_may_be_stable": true, "transition_levels": [{"charges": "+2/+1", "above_valence_band_eV": 1.39, "below_conduction_band_eV": 3.56}, {"charges": "+1/0", "above_valence_band_eV": 2.27, "below_conduction_band_eV": 2.67}]}, "ground_state": {"method": "r²SCAN", "program": "our DFT code", "energy_above_hull_meV_per_atom": 32, "magnetic_order": "none"}, "notes_on_the_results": {"notes": ["Charges from +2 to 0 were calculated, in a supercell of 80 atoms whose images lie 11.4 Å apart. There, at one mean-value k-point, away from Γ, VASP relaxed eight defect structures with PBEsol, and then, with r²SCAN, the best at each charge that the defect held. A relaxation stops, often at its first step in the second functional, once it is predicted to gain under 4 meV more in the first or 8 meV in the second, and that gain is counted. One that runs out of steps may have up to 50 meV left. The size correction (after Kumagai and Oba) uses a static permittivity of 21 to 23 by axis. Of three sites it is on the one that is lowest at a charge of +2, by 0.07 and 0.13 eV in PBEsol. Its other charges were started only there, and on another site its levels may differ.", "As the Fermi level rises through the gap, the defect's charge goes from +2 to +1, then 0. (+2/+1) lies 1.39 eV above the valence-band top and 3.56 eV below the conduction-band bottom. (+1/0) lies 2.27 eV above the valence-band top and 2.67 eV below the conduction-band bottom. No negative state was found to be stable in the gap.", "Counting from the valence-band top, the study from r²SCAN's energies, in HSE06's gap of 3.6 eV, has (+2/+1) at 0.68 eV; (+1/0) at 1.29 eV. That puts (+2/+1) 2.95 eV and (+1/0) 2.34 eV below HSE06's conduction-band bottom.", "At a charge of +2, its nearest Rh (at first 2.07 Å away) moves about 0.1 Å outwards, its nearest Y (at first 2.22 Å away) moves about 0.15 Å outwards, and its 2 nearest La (at first 2.40 to 2.51 Å away) move about 0.2 Å outwards. At a charge of +1, with one unpaired electron and 73% of the atoms' spin on one Rh, its nearest Rh (at first 2.07 Å away) moves about 0.1 Å inwards, its nearest Y (at first 2.22 Å away) moves about 0.1 Å outwards, and its 2 nearest La (at first 2.40 to 2.51 Å away) move about 0.15 Å outwards. At a charge of 0, its nearest Rh (at first 2.07 Å away) moves about 0.4 Å inwards, its nearest Y (at first 2.22 Å away) moves by under 0.05 Å on average, and its 2 nearest La (at first 2.40 to 2.51 Å away) move about 0.05 Å outwards.", "At a charge of +2, DD-RSH-CAM leaves a force of 0.9 eV/Å, net of any in the perfect cell, on an atom, so that state might gain up to some tenths of an eV by relaxing.", "No run was made at a negative charge, since the search stops where PBEsol shows no level of the defect's own for more electrons, so such a state isn't ruled out."]}, "run_times": {"this_property": ["Our DFT code, r²SCAN DFPT permittivity and Born charges with their ground state (20 atoms, 60 k-points, further k-points of its own for the field's response): 22 s on 16 vCPUs (Intel Xeon).", "Our DFT code, RPA@r²SCAN dielectric matrix at one q-point with its ground state (20 atoms, 2 k-points, 1,149 empty bands, 150 eV screening cutoff): 46 s on 16 vCPUs (Intel Xeon).", "Our DFT code, DD-RSH-CAM single point (20 atoms, 36 k-points): 2.2 min on 16 vCPUs (Intel Xeon).", "Our DFT code, DD-RSH-CAM's screened stand-in single point with band energies (20 atoms, 36 k-points, bands at 6 k-points): 5.9 min on 16 vCPUs (Intel Xeon).", "Our DFT code, r²SCAN single point (20 atoms, 36 k-points): 19 s on 4 vCPUs (Intel Xeon).", "Our DFT code, HSE06 single point with band energies (20 atoms, 36 k-points, bands at 6 k-points): 3.5 min on 16 vCPUs (Intel Xeon).", "Our DFT code, r²SCAN single point with band energies (20 atoms, 80 k-points, bands at 4 k-points): 24 s on 4 vCPUs (Intel Xeon).", "Our DFT code, r²SCAN DFPT Γ-point phonons, permittivity and Born charges with their ground state (20 atoms, 60 k-points, further k-points of its own for the field's response): 96 s on 16 vCPUs (Intel Xeon).", "pydefect, finite-size charge corrections, 10 runs: 2 to 3 s each on 4 vCPUs, summing to 23 s.", "Its runs, timed or not, include those on the perfect crystal, and the semilocal search for the defect's structures."]}}